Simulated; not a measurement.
{"material": "KCu4Sb2", "space_group": "R-3m (166)", "method": "Plane-wave PAW DFT in our DFT code, on a perfect, fully ordered crystal, which may really be disordered, or stable only at another pressure or temperature. The main method, r²SCAN, relaxed it at 0 K within its space group, and searched its primitive cell for a lower electronic or magnetic state. Its Fermi surface is in r²SCAN, PBEsol, LAK (the meta-GGA of Lebeda, Aschebrock and Kümmel), HSE06 and r²SCAN with spin–orbit coupling, all from that structure and any moments, with no further search. Spin–orbit coupling is left out unless it's named. The interpolated bands were cut into sheets at a row of energies, for a thermal mean at 295 K, and Chambers's formula was summed over the electrons' semiclassical orbits on them, without magnetic breakdown. Except in any section on phonons, the scattering isn't calculated. Every state is assumed to have either the same mean free path λ or the same relaxation time, whose size then cancels from the weak-field Hall coefficient. The Hall tensors for assumed scattering in r²SCAN, PBEsol, LAK, HSE06 and r²SCAN with spin–orbit coupling, at 295 and 0 K, and any bands' parts of them, come instead from further runs, in which our own code summed the weak-field limit of Chambers's formula over the sheets' triangles, with no orbits. Those sheets were cut at the usual accuracy.", "definitions": "The Hall tensor R is that of E = (R B) × J, and is negative for electrons. Its mean is a third of its trace. The Hall density is 1/|eR|, from that mean, and counts the carriers only for a single round pocket. ρλ is the resistivity times an equal path, and its mean is that of the mean conductivity. The Hall mobility is the size of the mean R over the mean resistivity, so in an anisotropic metal it mixes directions. It's left out where the anisotropy is extreme, or puts it above the mobility for every choice of axes. The ballistic conductance is per area of the named plane. x lies along a, y in the plane of a and b, and z at right angles to both.", "tests": "Our tests, as shares of a Hall tensor's largest component (or of 0.5e-10 m³/C, if that is more), for assumed scattering: in the main method, finer meshes and sheets moved about 4,000 metals' tensors at 0 K by a median 0.3%, about one in 100 by over 10%, and the worst by 56%. Our own sum over the triangles stands in for the orbits where the usual sheets failed, where ρλ differs over tenfold between directions, or where the tensors at 0 and 295 K lie very far apart. In PBEsol, VASP with BoltzTraP2 repeated 131 cells of up to 8 atoms within a median 2.5% for equal paths and 5% for equal times, though a tenth were over about 20% off, and the worst 73%. The finer settings moved the mean transverse magnetoresistance at 100 T nm by a median 0.3% of itself and up to 20%, where it's over 0.001%. HSE06's k-mesh is twice as coarse as the others', and neither it nor the phonons' meshes were tested.", "lab_check": "Our Hall coefficients missed their lab check, which was fixed beforehand for equal paths. In 15 nonmagnetic compounds at room temperature, two of them silicides and none an aluminide, the main method's differed from the measured ones by a median 59%, with one sign wrong, and 5 of 14 elements' signs were wrong too. For equal times the compounds' differed by 57%, with no sign wrong. With the phonons' own scattering they differed by 39%, with no sign wrong, in the 14 that gave a value. Most of the measurements are of films or were read off figures, and three doubtful ones were left out. Other studies of three of our worst misses, which we looked for only afterwards, differ from those used by up to tenfold and lie nearer to ours, so these figures may overstate our errors up to twofold.", "doubts": ["Some of these results are doubtful; see the notes after them."], "with_the_phonons'_scattering": "Its phonons weren't calculated, so its stability is unchecked too.", "Hall_coefficient_at_295_K_for_assumed_scattering_1e-10_m3_C": {"r²SCAN": {"equal_mean_free_paths": {"field along a": 18.8, "field along c": 5.72, "mean": 14.4}, "equal_relaxation_times": {"field along a": -5.78, "field along c": 4.33, "mean": -2.41}}, "PBEsol": {"equal_mean_free_paths": {"field along a": 20.2, "field along c": 4.98, "mean": 15.1}, "equal_relaxation_times": {"field along a": -4.66, "field along c": 3.72, "mean": -1.86}}, "LAK": {"equal_mean_free_paths": {"field along a": 18.4, "field along c": 5.95, "mean": 14.2}, "equal_relaxation_times": {"field along a": -4.08, "field along c": 4.62, "mean": -1.19}}, "HSE06": {"equal_mean_free_paths": {"field along a": 15.6, "field along c": 6.47, "mean": 12.6}, "equal_relaxation_times": {"field along a": -3.42, "field along c": 4.94, "mean": -0.636}}, "r²SCAN with spin–orbit coupling": {"equal_mean_free_paths": {"field along a": 17.8, "field along c": 5.83, "mean": 13.8}, "equal_relaxation_times": {"field along a": -6.17, "field along c": 4.13, "mean": -2.74}}}, "its_mean_for_equal_paths": {"sign": "All 5 methods with a value have it positive, though they share that assumption.", "range_across_methods_1e-10_m3_C": 2.5, "as_percent_of_their_mean_size": 18.0, "equal_times_give_the_opposite_sign_in": ["r²SCAN", "PBEsol", "LAK", "HSE06", "r²SCAN with spin–orbit coupling"]}, "by_band_in_r²SCAN_for_equal_paths": {"about": "The bands near the Fermi level, upwards in energy, but for those with next to no part. Two that a screw axis sticks together on a face of the zone count as one.", "bands": [{"percent_of_the_conductivity": 11.8, "part_of_the_mean_Hall_coefficient_1e-10_m3_C": 0.606}, {"percent_of_the_conductivity": 15.0, "part_of_the_mean_Hall_coefficient_1e-10_m3_C": 1.18}, {"percent_of_the_conductivity": 20.4, "part_of_the_mean_Hall_coefficient_1e-10_m3_C": 0.517}, {"percent_of_the_conductivity": 52.8, "part_of_the_mean_Hall_coefficient_1e-10_m3_C": 12.1}]}, "magnetoresistance": {"about": "The rise of the resistivity in a field, in % and to no finer than 0.001, for equal paths. It depends only on the field times the path. A mean is over fields and currents along x, y and z. These values have no lab check.", "transverse_mean": {"r²SCAN": {"100 T nm": 1.5, "1000 T nm": 49.0}, "PBEsol": {"100 T nm": 1.8, "1000 T nm": 54.0}, "LAK": {"100 T nm": 1.3, "1000 T nm": 46.0}, "HSE06": {"100 T nm": 1.2, "1000 T nm": 45.0}, "r²SCAN with spin–orbit coupling": {"100 T nm": 1.4, "1000 T nm": 48.0}}, "longitudinal_mean": {"r²SCAN": {"100 T nm": 1.2, "1000 T nm": 13.0}, "PBEsol": {"100 T nm": 1.4, "1000 T nm": 16.0}, "LAK": {"100 T nm": 1.1, "1000 T nm": 13.0}, "HSE06": {"100 T nm": 1.1, "1000 T nm": 15.0}, "r²SCAN with spin–orbit coupling": {"100 T nm": 1.1, "1000 T nm": 11.0}}, "in_r²SCAN_at_100_T_nm": {"field along x": {"current along x": 0.027, "current along y": 0.039, "current along z": 2.3}, "field along y": {"current along x": 0.038, "current along y": 0.029, "current along z": 2.3}, "field along z": {"current along x": 2.1, "current along y": 2.1, "current along z": 3.4}}}, "Fermi_surface": {"r²SCAN": {"rho_lambda_1e-16_ohm_m2": {"along a": 15.3, "along c": 2820.0, "mean": 22.8}, "mean_speed_1e5_m_s": 8.38, "ballistic_conductance_1e15_S_m2": {"(0001)": 0.0233, "(10-10)": 0.428, "(11-20)": 0.408, "(10-11)": 0.424}}, "PBEsol": {"rho_lambda_1e-16_ohm_m2": {"along a": 14.8, "along c": 1650.0, "mean": 22.1}, "mean_speed_1e5_m_s": 8.08, "ballistic_conductance_1e15_S_m2": {"(0001)": 0.0294, "(10-10)": 0.441, "(11-20)": 0.421, "(10-11)": 0.437}}, "LAK": {"rho_lambda_1e-16_ohm_m2": {"along a": 15.4, "along c": 3490.0, "mean": 23.1}, "mean_speed_1e5_m_s": 8.48, "ballistic_conductance_1e15_S_m2": {"(0001)": 0.0213, "(10-10)": 0.423, "(11-20)": 0.403, "(10-11)": 0.419}}, "HSE06": {"rho_lambda_1e-16_ohm_m2": {"along a": 15.9, "along c": 5920.0, "mean": 23.9}, "mean_speed_1e5_m_s": 10.1, "ballistic_conductance_1e15_S_m2": {"(0001)": 0.0163, "(10-10)": 0.411, "(11-20)": 0.388, "(10-11)": 0.408}}, "r²SCAN with spin–orbit coupling": {"rho_lambda_1e-16_ohm_m2": {"along a": 15.4, "along c": 2800.0, "mean": 23.0}, "mean_speed_1e5_m_s": 8.21, "ballistic_conductance_1e15_S_m2": {"(0001)": 0.0236, "(10-10)": 0.425, "(11-20)": 0.403, "(10-11)": 0.421}}}, "at_0_K": {"Hall_coefficient_1e-10_m3_C": {"r²SCAN": {"equal_mean_free_paths": {"field along a": 14.9, "field along c": 5.96, "mean": 11.9}, "equal_relaxation_times": {"field along a": -6.01, "field along c": 4.34, "mean": -2.56}}}, "largest_change_of_a_component_with_finer_meshes_and_sheets_in_r²SCAN": {"equal_mean_free_paths": {"1e-10_m3_C": 0.02, "percent_of_the_largest_component": 0.1}, "equal_relaxation_times": {"1e-10_m3_C": 0.015, "percent_of_the_largest_component": 0.3}}}, "copper_calculated_likewise": {"Hall_coefficient_at_295_K_1e-10_m3_C": {"with_the_phonons'_scattering": {"r²SCAN": -0.399, "PBEsol": -0.389, "RPBE": -0.477}, "equal_mean_free_paths": {"r²SCAN": -0.357, "PBEsol": -0.358, "LAK": -0.35, "HSE06": -0.375}, "equal_relaxation_times": {"r²SCAN": -0.452, "PBEsol": -0.453, "LAK": -0.444, "HSE06": -0.472}}, "transverse_magnetoresistance_at_100_T_nm_percent": {"r²SCAN": 0.027, "PBEsol": 0.027, "LAK": 0.027, "HSE06": 0.028}}, "structure_in_r²SCAN": {"conventional_cell": {"lengths_A": [4.2641, 4.2641, 27.5261], "angles_deg": [90.0, 90.0, 120.0]}, "primitive_vectors_A": [[2.132, 1.2309, 9.1754], [-2.132, 1.2309, 9.1754], [0.0, -2.4619, 9.1754]], "fractional_sites": [["K", 0.0, 0.0, 0.0], ["Cu", 0.1441, 0.1441, 0.1441], ["Cu", 0.8559, 0.8559, 0.8559], ["Cu", 0.4541, 0.4541, 0.4541], ["Cu", 0.5459, 0.5459, 0.5459], ["Sb", 0.241, 0.241, 0.241], ["Sb", 0.759, 0.759, 0.759]]}, "notes_on_the_results": {"doubts": ["The mean Hall coefficient's sign depends on the scattering: r²SCAN's for equal paths is the opposite of that for equal times, and so may be wrong.", "In r²SCAN its ρλ differs 180-fold between directions, so a polycrystal's Hall coefficient can lie far from this mean.", "In r²SCAN, PBEsol, LAK, HSE06 and r²SCAN with spin–orbit coupling it conducts so poorly in some direction that the Hall components with the current or the Hall voltage along it, and so their mean, may be numerically unsure."]}, "run_times": ["r²SCAN relaxation of the crystal, with a search for lower electronic states, in our DFT code (7 atoms): 150 s on 32 vCPUs (AMD EPYC).", "r²SCAN Fermi sheets at 295 K, with their orbits in a magnetic field, in our DFT code (7 atoms): 117 s on 16 vCPUs (Intel Xeon).", "r²SCAN Fermi sheets at 0 K, with their orbits in a magnetic field, in our DFT code, 2 runs (7 atoms): 24 to 141 s each on 16 vCPUs (AMD EPYC, Intel Xeon).", "PBEsol Fermi sheets at 295 K, with their orbits in a magnetic field, in our DFT code (7 atoms): 128 s on 16 vCPUs (Intel Xeon).", "LAK Fermi sheets at 295 K, with their orbits in a magnetic field, in our DFT code (7 atoms): 127 s on 16 vCPUs (Intel Xeon).", "HSE06 Fermi sheets at 295 K, with their orbits in a magnetic field, in our DFT code (7 atoms): 150 s on 16 vCPUs (AMD EPYC).", "r²SCAN with spin–orbit coupling Fermi sheets at 295 K, with their orbits in a magnetic field, in our DFT code (7 atoms): 120 s on 16 vCPUs (AMD EPYC).", "r²SCAN Fermi sheets at 295 K, for the sum over their triangles, in our DFT code (7 atoms): 109 s on 16 vCPUs (AMD EPYC).", "PBEsol Fermi sheets at 295 K, for the sum over their triangles, in our DFT code (7 atoms): 244 s on 16 vCPUs (Intel Xeon).", "LAK Fermi sheets at 295 K, for the sum over their triangles, in our DFT code (7 atoms): 280 s on 16 vCPUs (Intel Xeon).", "HSE06 Fermi sheets at 295 K, for the sum over their triangles, in our DFT code (7 atoms): 734 s on 16 vCPUs (Intel Xeon).", "r²SCAN with spin–orbit coupling Fermi sheets at 295 K, for the sum over their triangles, in our DFT code (7 atoms): 460 s on 16 vCPUs (AMD EPYC).", "r²SCAN Fermi sheets at 0 K, for the sum over their triangles, in our DFT code (7 atoms): 83 s on 16 vCPUs (AMD EPYC)."]}